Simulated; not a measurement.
{"formula": "Bi2MgSe4", "space_group": "R-3m", "property": "refractive index and optical absorption", "method": {"name": "r²SCAN with spin–orbit coupling, by independent particles, with the shift that would give HSE06's gap without the coupling, and without excitons, local fields or phonons", "program": "dft", "known_error": "In our tests it missed 15 measured gaps of compounds of Tl, Pb or Bi by 0.4 eV on average, mostly too low, and eight refractive indices were 4% too high."}, "notes": ["Each transition is smeared by 0.1 eV, which limits how well an onset is placed.", "Local fields would lower the index and the absorption most for light polarised perpendicular to its layers. In our tests on four layered semiconductors, that index less the one within the layers was 0.2 to 0.6 too high, so a large birefringence may be half the real one, and a small one many times too small or of the wrong sign.", "The remaining notes are on the crystal's structure and ground state.", "The ground state's two gaps alone don't show whether spin–orbit coupling has inverted the bands.", "Without spin–orbit coupling, the gap in r²SCAN+rVV10 of a compound of Pb, Bi or Po can be far wider than the real one, as it is in PbTe and Bi₂Te₃.", "With spin–orbit coupling a gap in r²SCAN+rVV10 is usually too narrow, unless the bands are inverted, so it needn't be nearer the real one than the gap without."], "caution": "Some of these results are doubtful; see the notes after them.", "structure": {"cell": {"a": 4.072, "c": 39.001}, "sites": [["Mg", "3a", 0, 0, 0], ["Bi", "6c", 0, 0, 0.4226], ["Se", "6c", 0, 0, 0.1296], ["Se", "6c", 0, 0, 0.2958]], "relaxed_in": "r²SCAN+rVV10", "starting_structure": "a guess, made by putting other elements into a known structure and scaling its cell"}, "values": {"refractive_index_at_long_wavelengths": 3.78, "electronic_permittivity": 14.3, "refractive_index_at_589_nm": 4.4, "refractive_index_at_589_nm_by_polarisation": {"across c": 4.34, "along c": 4.55}, "birefringence_at_long_wavelengths": 0.208, "birefringence_at_589_nm": 0.212, "abbe_number": null, "onset_of_direct_absorption_at_1_per_μm_eV": 0.75, "onset_above_band_gap_eV": 0.21, "onset_of_direct_absorption_at_10_per_μm_eV": 1.54, "direct_absorption_at_589_nm_per_μm": 19, "efficiency_of_an_ideal_solar_cell_0.5_μm_thick_by_direct_absorption_percent": 14.5}, "ground_state": {"method": "r²SCAN+rVV10", "program": "dft", "energy_above_hull_meV_per_atom": 12, "magnetic_order": "none"}, "notes_on_the_results": {"notes": ["Every transition is moved up by 0.16 eV, which without the coupling would make the least direct gap 1.20 eV, as in HSE06. The coupling narrows r²SCAN's least direct gap by 0.66 eV, to 0.38 eV, which the shift makes 0.54 eV. It narrows r²SCAN's band gap by 0.66 eV, and the same change turns the 1.20 eV in HSE06 into 0.54 eV.", "Some polarisation reaches 1 per μm at 0.71 eV, and at 0.90 eV all of them do, a spread of 0.19 eV. By axis, it is first reached at 0.71 eV across c and 0.90 eV along c.", "Up to 8 eV, the mean ε₂, smoothed, has peaks of 19 at 2.6 eV, 17 at 4.3 eV and 4.5 at 6.8 eV.", "Light of 589 nm lies above the direct gap, so the index there is the real part of a complex one, which we haven't tested and which can change fast with the wavelength. The mean index rises by 0.4007 from 656 to 486 nm, for an Abbe number of 8.5, which doesn't count, since the crystal absorbs at or near those wavelengths.", "Sunlight (AM1.5G) offers 65.5 mA/cm² above the band gap of 0.54 eV, of which a film 500 nm thick on a mirror, with no reflection at its front, absorbs 57.9. With only the radiative loss of a perfect absorber with that gap, a film's efficiency would be 14.5%.", "Without the coupling, by the same functional and shift, absorption would reach 1 per μm at 1.77 eV, which is 0.57 eV above its band gap of 1.20 eV; the spread between polarisations would be 0.43 eV; at 589 nm the absorption would be 6.4 per μm and the index 4.35; a film's efficiency would be 21.4%."]}, "run_times": {"this_property": ["r²SCAN single point, 2 runs (7 atoms): 7 s (64 k-points) and 13 s (256 k-points) on 4 vCPUs (AMD EPYC).", "r²SCAN single point with band energies, 2 runs (7 atoms, 64 k-points): 6 s (bands at 3 k-points) and 12 s (bands at 48 k-points) on 4 vCPUs (AMD EPYC).", "HSE06 single point with band energies (7 atoms, 100 k-points, bands at 4 k-points): 31 s on 16 vCPUs (AMD EPYC).", "r²SCAN+SOC single point with band energies (7 atoms, 64 k-points, with a search for the band edges over many further k-points): 9 s on 16 vCPUs (AMD EPYC).", "r²SCAN+SOC ground state and band symmetries (7 atoms, 6×6×6 k-mesh): 27 s on 16 vCPUs (AMD EPYC).", "r²SCAN+SOC single point with independent-particle optics (7 atoms, 256 k-points, 6,912-point k-mesh for the optics, 70 empty bands): 35 min on 16 vCPUs (AMD EPYC).", "r²SCAN single point with independent-particle optics (7 atoms, 256 k-points, 6,912-point k-mesh for the optics, 35 empty bands): 85 s on 16 vCPUs (AMD EPYC).", "r²SCAN single point with independent-particle optics (7 atoms, 98 k-points, 35 empty bands): 4.1 min on 4 vCPUs (AMD EPYC).", "Together these used 10 vCPU-hours."]}}